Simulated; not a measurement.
{"formula": "V2MoSe4S2", "space_group": "P3m1", "property": "piezoelectric response", "method": {"name": "r²SCAN+U+rVV10 (U = 2.7 eV on Mo and 1 eV on V), from the Berry phases and stresses of strained cells, the Born charges and the vibrations at Γ, at 0 K", "program": "dft", "known_error": "In our tests of r²SCAN on three crystals like wurtzite, d₃₃ was 2 to 20% from the measured one, and a soft crystal's coefficients, or those whose electrons' and atoms' parts largely cancel, can be much further off; none of those tests was on a magnet or was in r²SCAN+U+rVV10."}, "notes": ["The remaining notes are on the crystal's structure and ground state.", "r²SCAN+rVV10 can choose the wrong magnetic order, or give one to a crystal that really has none."], "caution": "The crystal's structure or ground state is in some doubt; see the notes after the results.", "values": {"largest_longitudinal_e_C_per_m2": null, "largest_longitudinal_d_pC_per_N": null, "largest_shear_d_pC_per_N": null, "size_of_hydrostatic_d_pC_per_N": null, "largest_longitudinal_g_mV_m_per_N": null, "largest_thickness_coupling_k2_percent": null, "largest_shear_thickness_coupling_k2_percent": null, "largest_clamped_film_e31f_C_per_m2": null, "largest_harvesting_figure_GPa": null, "e_C_per_m2": null, "d_pC_per_N": null}, "structure": {"cell": {"a": 3.269, "c": 19.658}, "sites": [["V", "1a", 0, 0, 0], ["V", "1b", "1/3", "2/3", 0.33], ["Mo", "1a", 0, 0, 0.6508], ["Se", "1a", 0, 0, 0.2486], ["Se", "1a", 0, 0, 0.4112], ["Se", "1b", "1/3", "2/3", 0.0814], ["Se", "1b", "1/3", "2/3", 0.9187], ["S", "1b", "1/3", "2/3", 0.5731], ["S", "1b", "1/3", "2/3", 0.7284]], "relaxed_in": "r²SCAN+rVV10", "starting_structure": "a calculated one from the Alexandria database"}, "ground_state": {"method": "r²SCAN+rVV10", "program": "dft", "energy_above_hull_meV_per_atom": 35, "magnetic_order": "ferrimagnetic", "kind_of_order_is_decided_in_this_method": false}, "notes_on_the_results": {"notes": ["No reliable coefficients were found. In r²SCAN+rVV10 the gap is under 0.3 eV, so the crystal was relaxed again in r²SCAN+U+rVV10, with a U of 2.7 eV on Mo and 1 eV on V. These results are for that crystal, and the structure that is given is the one from which it began. The new cell is 0.5% larger, and its gap on the k-mesh is 0.50 eV. The lowest vibration at Γ has a frequency of 5i cm⁻¹, which is within its error of zero, so the calculation can't tell whether the crystal would distort. That vibration's kinetic energy is 38% Se, 30% Mo, 20% S and 12% V.", "The remaining notes are on the crystal's structure and ground state.", "The magnetic order is undecided, since the lowest states are too close to rank with confidence. Its opposed V moments are equal, as in an antiferromagnet, and it counts as ferrimagnetic only because no symmetry relates their sites.", "The gap depends on the order: in r²SCAN+rVV10 and on the same k-points, another state, with a net moment of 2.0 μB per formula unit, has a gap that is 0.07 eV narrower.", "Calculated moments can open a gap as narrow as this crystal's in one that is really a metal, as r²SCAN's do in TaSe₂, though a real gap may also be wider."]}, "run_times": {"this_property": ["r²SCAN+U+rVV10 single point (9 atoms, 98 k-points, spin-polarised): 18 s on 4 vCPUs (AMD EPYC).", "r²SCAN+U+rVV10 single point (9 atoms, 288 k-points, spin-polarised): 12 s on 16 vCPUs (AMD EPYC).", "r²SCAN+U+rVV10 relaxation, 2 runs (9 atoms, spin-polarised): 15 s (144 k-points, 6 steps) and 15 s (242 k-points, 2 steps) on 16 vCPUs (AMD EPYC).", "r²SCAN+U+rVV10 single point with band energies, 3 runs (9 atoms, 242 k-points, spin-polarised): from 9 s (bands at 11 k-points) to 22 s (bands at 105 k-points) on 16 vCPUs (AMD EPYC), summing to 44 s.", "r²SCAN+U+rVV10 finite-difference Γ-point phonons with their ground state, 2 runs (9 atoms, spin-polarised): 4.2 min (242 k-points) and 12 min (900 k-points) on 16 vCPUs (AMD EPYC).", "r²SCAN+U+rVV10 single point with Berry-phase polarisation (9 atoms, 242 k-points, spin-polarised): 36 s on 4 vCPUs (AMD EPYC).", "r²SCAN+U+rVV10 single point with Berry-phase polarisation, 18 runs (9 atoms, 242 k-points, spin-polarised): 16 to 30 s each on 16 vCPUs (AMD EPYC), summing to 6.7 min.", "HSE06 single point (9 atoms, 98 k-points, spin-polarised): 66 s on 16 vCPUs (AMD EPYC).", "HSE06 DFPT permittivity and Born charges with their ground state (9 atoms, 98 k-points, spin-polarised): 25 min on 32 vCPUs (AMD EPYC).", "PBEsol+U single point, 6 runs (9 atoms, spin-polarised): from 7 s (36 k-points, light settings) to 18 s (242 k-points) on 4 vCPUs (AMD EPYC), summing to 75 s.", "PBEsol+U search for the lowest filling of the orbitals (9 atoms, 25 k-points, spin-polarised, light settings): 36 s on 4 vCPUs (AMD EPYC).", "PBEsol+U single point with band energies (9 atoms, 242 k-points, bands at 105 k-points, spin-polarised): 15 s on 16 vCPUs (AMD EPYC).", "PBEsol+U single point with band energies (9 atoms, 242 k-points, bands at 13 k-points, spin-polarised): 22 s on 4 vCPUs (AMD EPYC).", "PBEsol+U DFPT permittivity and Born charges with their ground state (9 atoms, 242 k-points, 392-point k-mesh for the field's response in a reduced basis, 2,704-point k-mesh for the sum of the electric susceptibility, spin-polarised): 5.9 min on 16 vCPUs (AMD EPYC).", "Together these used 22 vCPU-hours."]}}